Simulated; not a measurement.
{"formula": "ScTi3Fe8", "space_group": "R3m", "property": "plasma frequency and Fermi velocity", "method": {"name": "r²SCAN", "program": "The DFT code and BoltzTraP2 26.3.1", "known_error": "In our tests on 28 metals, its plasma frequencies missed the measured ones by 13% in the median and were mostly too high, most of all in the magnets Fe and FeSn, at 1.7 and 2.6 times the measured."}, "notes": ["BoltzTraP2 interpolated the bands from 1030 irreducible k-points. The sums over the Fermi surface are at 300 K, without spin–orbit coupling. The plasma frequency is Drude's, unscreened. All electrons are taken to have one mean free path λ, which isn't calculated. Correlations that make electrons heavier are left out.", "These are the figures of the magnetic order that is given, and can change much with that order.", "The remaining notes are on the crystal's structure and ground state.", "r²SCAN puts the magnetic metals Cr, Fe and Co too low in energy beside many of their compounds, so one that has been made can seem unstable, most of all where that element is among its competing phases.", "r²SCAN can give a metal moments that are too large, or that the real one lacks, and can choose the wrong order."], "values": {"plasma_frequency_eV": 3.43, "rms_fermi_velocity_1e5_m_per_s": 3.41, "resistivity_times_mean_free_path_1e-16_ohm_m2": 15.3, "lowest_plasma_frequency_eV": 3.34, "highest_plasma_frequency_eV": 3.47, "resistivity_times_mean_free_path_along_best_axis_1e-16_ohm_m2": 14.9, "resistivity_times_mean_free_path_along_worst_axis_1e-16_ohm_m2": 16.1, "spin_polarisation_of_current_percent": 14}, "structure": {"cell": {"a": 4.871, "c": 23.869}, "sites": [["Sc", "3a", 0, 0, 0], ["Ti", "3a", 0, 0, 0.1256], ["Ti", "3a", 0, 0, 0.4998], ["Ti", "3a", 0, 0, 0.6241], ["Fe", "3a", 0, 0, 0.3124], ["Fe", "3a", 0, 0, 0.8125], ["Fe", "9b", 0.1662, 0.8338, 0.3968], ["Fe", "9b", 0.1671, 0.8329, 0.8948]], "relaxed_in": "r²SCAN", "starting_structure": "a guess, made by putting other elements into another crystal's structure, and relaxing or resizing it with learned potentials"}, "ground_state": {"method": "r²SCAN", "program": "dft", "energy_above_hull_meV_per_atom": 1, "magnetic_order": "ferrimagnetic"}, "notes_on_the_results": {"notes": ["The plasma frequency is 3.47 eV in the ab plane and 3.34 along c, with a root mean square of 3.43.", "The resistivity times λ is 14.9 × 10⁻¹⁶ Ω m² in the ab plane and 16.1 along c, with a harmonic mean of 15.3.", "The mean plasma frequency is 2.59 eV for the majority spin and 2.25 eV for the minority spin, which add in squares. In these sums the two spins have 0.22 and 0.30 states per eV and atom, with root-mean-square velocities of 3.97 and 2.94 × 10⁵ m/s. With one relaxation time, the current's spin polarisation is 14%, in favour of the majority spin."]}, "run_times": {"this_property": ["r²SCAN single point with band energies, 9 runs (12 atoms, 500 k-points, spin-polarised): from 24 s (bands at 58 k-points) to 76 s (bands at 320 k-points) on 16 vCPUs (AMD EPYC), summing to 7.9 min.", "BoltzTraP2, band interpolation and Boltzmann transport, 4 runs (12 atoms, 14 bands): from 7 s (58 irreducible k-points) to 13 s (1,030 irreducible k-points) on 4 vCPUs (AMD EPYC), summing to 36 s.", "Together these used 2.2 vCPU-hours."]}}